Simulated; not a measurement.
{"formula": "CsSrCdBr5", "space_group": "C2/c", "property": "spin–orbit splittings at the band edges", "method": {"name": "r²SCAN with spin–orbit coupling", "program": "dft", "known_error": "In our tests on 11 semiconductors with no atom heavier than tellurium, r²SCAN's split-off energies were typically 5% under the measured ones (in Carrier and Wei, arXiv:cond-mat/0403409), while its gaps are usually too narrow, and its spin splittings have had only one test against measurement (Sakano et al., arXiv:1205.3005)."}, "notes": ["The bands, and so the gap, were made self-consistent with spin–orbit coupling, with no atom moved.", "The crystal has an inversion, which with time reversal keeps every level twofold, so no band's spins are split.", "The remaining notes are on the crystal's structure and ground state.", "The gap of a halide in r²SCAN+rVV10 is typically 25 to 35% too narrow, by our tests."], "caution": "Some of these results are doubtful; see the notes after them.", "structure": {"cell": {"a": 9.733, "b": 13.297, "c": 10.553, "beta": 112.19}, "sites": [["Cs", "4e", 0, 0.3538, 0.25], ["Sr", "4a", 0, 0, 0], ["Cd", "4e", 0, 0.6842, 0.25], ["Br", "4e", 0, 0.0924, 0.25], ["Br", "8f", 0.1193, 0.2101, 0.6109], ["Br", "8f", 0.1809, 0.4269, 0.9503]], "relaxed_in": "r²SCAN+rVV10", "starting_structure": "a calculated one from the Alexandria database"}, "values": {"r²SCAN_gap_without_the_coupling_eV": 4.02, "r²SCAN_gap_with_the_coupling_eV": 3.9, "valence_top_at": "Γ", "conduction_bottom_at": "Γ", "valence_spin_splitting_meV": 0, "valence_spin_splitting_coefficient_α_eV_Å": 0, "conduction_spin_splitting_meV": 0, "conduction_spin_splitting_coefficient_α_eV_Å": 0}, "ground_state": {"method": "r²SCAN+rVV10", "program": "dft", "energy_above_hull_meV_per_atom": 79, "magnetic_order": "none"}, "notes_on_the_results": {"notes": ["Without the coupling, the valence edge at Γ has three levels within 111 meV. With it, the second pair of levels there lies 86 meV lower than the first, and the third 189 meV lower. The closest fit to one threefold level has a split-off energy of 123 meV. That doesn't count as a value, since without the coupling another level lies only 6.5 meV beyond them, and may be among those pairs.", "Without the coupling, the conduction edge isn't a threefold level that lies clear of the other bands, so it gets no split-off energy."]}, "run_times": {"this_property": ["r²SCAN single point (16 atoms, 18 k-points): 26 s on 4 vCPUs (Intel Xeon).", "r²SCAN single point (16 atoms, 63 k-points): 16 s on 16 vCPUs (Intel Xeon).", "r²SCAN single point with band energies (16 atoms, 18 k-points, bands at 58 k-points): 8 s on 16 vCPUs (AMD EPYC).", "r²SCAN single point with band energies (16 atoms, 18 k-points, bands at 5 k-points): 28 s on 4 vCPUs (Intel Xeon).", "r²SCAN+SOC single point with band energies (16 atoms, 18 k-points, with a search for the band edges over many further k-points): 10 s on 16 vCPUs (AMD EPYC).", "Together these used 13 vCPU-minutes."]}}